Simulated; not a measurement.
{"material": "Mo₃P on 3C-SiC(110)", "family": "contacts to silicon carbide", "design": {"semiconductor": "3C-SiC", "face": "(110)", "contact": "Mo3P"}, "name": "Mo₃P on 3C-SiC(110)", "semiconductor": "3C-SiC", "semiconductor_face": "(110)", "contact": "Mo3P", "contact_structure": "relaxed from COD 4333614", "contact_space_group": "I-42m", "spin": "none, so any magnetic order is left out", "terminating_element": null, "segregated_element": null, "method": "Periodic cells of alternating semiconductor and contact, each with two interfaces and its own orientation of the contact, which takes the strain. The learned potential PET-MAD chose each cell's endings and arrangement. Our DFT code then relaxed all but the semiconductor's middle in r²SCAN (PAW, 480 eV). A barrier joins r²SCAN's Fermi level to the bulk's HSE06 band edges through the electrostatic potential in that middle, with spin–orbit coupling in the valence edge. It and the interface energy are means of the cell's two interfaces. The interface energy is against the bulk semiconductor and the strained contact, whose strain energy is the learned potential's, at the chemical potentials given, which are in the middle of any range that is left free, and against the pure element for any added atoms. That with no reservoir has each cell at the potentials that favour it least, of those that the two crystals allow. A relaxation has settled once its forces are under 0.12 eV/Å and the next step promises under 0.03 eV, or once they are under 0.35 eV/Å and two steps have gained under 0.03 eV.", "check_against_measurements": {"summary": "This method failed its comparison with measurements on such contacts. Against 8 published barriers of cleanly laid or reacted contacts on bare 6H-SiC, it was 0.39 eV off (root mean square), and 0.18 eV too high on average. Seven more, on oxygen-covered 3C-SiC, were 0.71 eV too low. Over all 15, the difference between two contacts was 0.51 eV off, which is worse than the 0.41 eV of predicting none, and had the right sign in only 12 of 23 pairs that differ by 0.2 eV or more. Most compounds, and interface energies, are unchecked. The calculated gaps are 0.11 to 0.14 eV under the measured ones in Hara's thesis (Kyoto University). So these values are this method's, and aren't known to be a real contact's.", "properties": {}}, "notes": ["every interface is clean and at 0 K; the search lets the outer 3 to 4 Å of each crystal mix, which for a reactive metal can take up most or all of the contact, as that may be only 11 Å thick", "the search is short and can miss the lowest arrangement, and the barriers have no image lowering or band bending", "the k-mesh is shifted to leave out the zone's centre, so states at a band's very edge aren't sampled; a negative barrier means that the Fermi level lies in the band, and its size is rough", "VASP supplied the band edges' small steps from the k-mesh to the true extrema, and the spin–orbit shift"], "electron_barrier_eV": 0.57, "hole_barrier_eV": 1.65, "hse06_band_gap_eV": 2.22, "interface_energy_J_per_m2": 2.49, "interface_energy_with_no_reservoir_J_per_m2": 2.66, "values_are": "means over the cells", "cells_without_a_result": 0, "barrier_standard_error_eV": 0.19, "barrier_standard_error_is": "from the 0.27 eV by which such a contact's cells usually scatter", "chemical_potentials_against_the_elements_eV": {"Si": -0.36, "C": -0.36, "Mo": -0.24, "P": -0.72}, "cells": [{"contact_face": "(110)", "contact_strains_percent": [5.1, -4.5], "area_angstrom2": 67.0, "formula": "C75Mo60P24Si75", "electron_barrier_eV": 0.52, "hole_barrier_eV": 1.7, "interface_energy_J_per_m2": 2.47, "k_mesh": [4, 4, 1], "largest_force_eV_per_angstrom": 0.076, "relaxation_settled": true, "thickest_mixed_layer_angstrom": 0.0, "contact_atoms": 84, "contact_atoms_over_3.6_angstrom_from_the_semiconductors": 64, "structure_from_the_learned_potential": {"lattice_angstrom": [[-6.157, 4.354, 0.0], [-3.079, -8.707, 0.0], [0.772, -2.186, 41.562]], "species": ["P", "P", "P", "P", "Mo", "Mo", "Mo", "Mo", "Mo", "Mo", "Mo", "Mo", "Mo", "Mo", "P", "P", "P", "P", "Mo", "Mo", "C", "C", "C", "C", "Si", "Si", "C", "Si", "Si", "Si", "Si", "Si", "C", "Si", "Si", "C", "C", "Si", "C", "C", "C", "C", "C", "C", "Si", "Si", "C", "Si", "Si", "Si", "Si", "C", "Si", "C", "Si", "C", "Si", "C", "Si", "C", "Si", "C", "Si", "C", "Si", "C", "Si", "C", "Si", "C", "Si", "C", "Si", "C", "Si", "C", "Si", "C", "Si", "C", "Si", "C", "Si", "C", "Si", "C", "Si", "C", "Si", "C", "Si", "C", "Si", "C", "Si", "C", "Si", "C", "Si", "C", "Si", "C", "Si", "C", "Si", "C", "Si", "C", "Si", "C", "Si", "C", "Si", "C", "Si", "C", "Si", "C", "Si", "C", "Si", "C", "Si", "C", "Si", "C", "Si", "C", "Si", "C", "Si", "Si", "C", "Si", "Si", "C", "Si", "C", "C", "C", "C", "Si", "Si", "Si", "C", "Si", "C", "C", "C", "Si", "C", "C", "Si", "C", "C", "Si", "Si", "Si", "Si", "C", "Si", "C", "Si", "Si", "Si", "C", "Si", "C", "C", "C", "Mo", "Mo", "P", "P", "P", "P", "Mo", "Mo", "Mo", "Mo", "Mo", "Mo", "Mo", "Mo", "Mo", "Mo", "P", "P", "P", "P", "Mo", "Mo", "Mo", "Mo", "Mo", "Mo", "Mo", "Mo", "Mo", "Mo", "Mo", "Mo", "P", "P", "P", "P", "Mo", "Mo", "Mo", "Mo", "Mo", "Mo", "Mo", "Mo", "Mo", "Mo", "Mo", "Mo", "P", "P", "P", "P", "Mo", "Mo", "Mo", "Mo", "Mo", "Mo", "Mo", "Mo", "Mo", "Mo", "Mo", "Mo"], "cartesian_positions_angstrom": [[-5.528, -3.481, -14.665], [-4.017, 0.866, -14.645], [-3.362, -6.617, -14.411], [-1.828, -2.253, -14.362], [-5.802, -5.857, -14.165], [-4.2, -1.479, -14.143], [-3.202, -4.264, -13.897], [-1.689, 0.133, -13.802], [-5.557, 2.623, -13.792], [-7.037, -1.733, -13.8], [-8.376, -3.507, -12.305], [-7.114, 0.839, -12.271], [-5.271, -3.465, -12.24], [-3.995, 0.906, -12.189], [-6.817, -5.412, -12.019], [-5.482, -1.049, -12.027], [-2.439, -5.441, -11.889], [-0.773, -1.067, -11.868], [-4.515, -6.576, -11.835], [-3.107, -1.984, -11.573], [-4.53, -3.299, -10.057], [-7.746, -3.328, -10.02], [-1.582, -3.265, -10.009], [-4.576, 1.067, -9.972], [-6.113, 0.101, -9.959], [-6.188, -4.289, -9.946], [-4.654, -7.571, -9.925], [-3.163, -8.638, -9.916], [-3.038, -4.392, -9.916], [-3.053, 0.014, -9.914], [-7.714, -2.202, -8.528], [-4.603, 2.188, -8.521], [-6.17, -1.12, -8.529], [-4.604, -2.183, -8.513], [-1.541, -2.18, -8.483], [-6.168, 3.242, -8.472], [-6.143, -5.426, -8.466], [-4.626, -6.518, -8.436], [-3.075, -5.473, -8.424], [-3.074, -1.117, -8.407], [-4.618, 1.095, -6.949], [-7.698, -3.263, -6.948], [-4.618, -3.261, -6.947], [-1.532, -3.275, -6.939], [-6.151, -0.007, -6.947], [-3.082, -8.709, -6.926], [-4.622, -7.62, -6.908], [-6.16, -4.34, -6.921], [-3.074, -4.352, -6.914], [-3.082, 0.002, -6.904], [-4.616, -2.178, -5.394], [-6.158, -5.441, -5.392], [-4.62, 2.175, -5.396], [-6.155, -1.09, -5.403], [-1.536, -2.181, -5.391], [-3.079, -5.441, -5.384], [-4.618, -6.529, -5.379], [-3.078, -1.094, -5.379], [-7.697, -2.177, -5.396], [-6.157, 3.264, -5.392], [-3.079, 0.0, -3.848], [-4.618, -3.265, -3.848], [-6.157, -4.354, -3.848], [-4.618, 1.088, -3.848], [0.0, 0.0, -3.848], [-1.539, -3.265, -3.848], [-3.079, -4.354, -3.848], [-1.539, 1.088, -3.848], [-6.157, 0.0, -3.848], [-7.696, -3.265, -3.848], [-4.618, -6.531, -2.309], [-3.079, -1.088, -2.309], [-4.618, -2.177, -2.309], [-6.157, -5.442, -2.309], [-7.696, -2.177, -2.309], [-6.157, 3.265, -2.309], [-1.539, -2.177, -2.309], [-3.079, -5.442, -2.309], [-4.618, 2.177, -2.309], [-6.157, -1.088, -2.309], [-3.079, -4.354, -0.77], [-1.539, 1.088, -0.77], [-3.079, 0.0, -0.77], [-4.618, -3.265, -0.77], [-6.157, 0.0, -0.77], [-7.696, -3.265, -0.77], [0.0, 0.0, -0.77], [-1.539, -3.265, -0.77], [-6.157, -4.354, -0.77], [-4.618, 1.088, -0.77], [-1.539, -2.177, 0.77], [-3.079, -5.442, 0.77], [-4.618, -6.531, 0.77], [-3.079, -1.088, 0.77], [-4.618, 2.177, 0.77], [-6.157, -1.088, 0.77], [-7.696, -2.177, 0.77], [-6.157, 3.265, 0.77], [-4.618, -2.177, 0.77], [-6.157, -5.442, 0.77], [0.0, 0.0, 2.309], [-1.539, -3.265, 2.309], [-3.079, -4.354, 2.309], [-1.539, 1.088, 2.309], [-6.157, -4.354, 2.309], [-4.618, 1.088, 2.309], [-6.157, 0.0, 2.309], [-7.696, -3.265, 2.309], [-3.079, 0.0, 2.309], [-4.618, -3.265, 2.309], [-7.696, -2.177, 3.848], [-6.157, 3.265, 3.848], [-1.539, -2.177, 3.848], [-3.079, -5.442, 3.848], [-4.618, -2.177, 3.848], [-6.157, -5.442, 3.848], [-4.618, 2.177, 3.848], [-6.157, -1.088, 3.848], [-4.618, -6.531, 3.848], [-3.079, -1.088, 3.848], [-6.156, -0.001, 5.389], [-7.694, -3.269, 5.39], [0.0, 0.002, 5.384], [-1.538, -3.266, 5.383], [-3.081, 0.0, 5.389], [-4.617, -3.266, 5.393], [-6.155, -4.356, 5.395], [-4.618, 1.091, 5.396], [-3.077, -4.355, 5.384], [-1.541, 1.088, 5.392], [-1.54, -2.176, 6.916], [-7.694, -2.182, 6.931], [-3.078, -5.448, 6.917], [-4.616, -6.533, 6.936], [-4.619, -2.181, 6.939], [-6.158, 3.267, 6.921], [-4.62, 2.176, 6.942], [-3.08, -1.088, 6.932], [-6.157, -1.091, 6.931], [-6.155, -5.446, 6.945], [-1.544, -3.268, 8.444], [-3.082, -4.353, 8.443], [-3.074, -8.706, 8.453], [-3.081, 0.012, 8.463], [-7.689, -3.277, 8.478], [-6.161, -0.003, 8.466], [-4.618, -3.262, 8.491], [-4.618, -7.617, 8.488], [-4.62, 1.088, 8.491], [-6.152, -4.362, 8.49], [-3.074, -5.473, 9.945], [-6.153, 3.232, 9.962], [-1.547, -2.166, 9.974], [-6.168, -1.115, 10.01], [-3.065, -1.075, 10.006], [-7.699, -2.183, 10.024], [-4.604, -6.538, 10.054], [-4.603, -2.168, 10.063], [-4.634, 2.15, 10.07], [-6.169, -5.475, 10.07], [-3.054, -4.344, 11.452], [-1.576, -3.223, 11.462], [-9.197, -4.397, 11.455], [-6.241, 0.066, 11.456], [-3.109, 0.065, 11.485], [-4.576, -3.291, 11.512], [-6.114, -4.255, 11.499], [-7.741, -3.268, 11.551], [-4.667, 1.024, 11.559], [-4.53, -7.654, 11.595], [-3.109, -6.342, 13.112], [-1.441, -2.229, 13.366], [-6.934, -1.076, 13.406], [-5.522, 3.26, 13.43], [-5.477, -5.412, 13.57], [-3.736, -1.066, 13.567], [-3.991, -3.457, 13.732], [-2.186, 0.872, 13.781], [-7.112, -3.529, 13.808], [-5.299, 0.834, 13.843], [-3.957, 2.608, 15.333], [-5.552, -1.737, 15.328], [-1.683, -4.227, 15.344], [-3.196, -8.626, 15.44], [-4.192, -5.843, 15.684], [-2.716, -1.512, 15.711], [-7.977, -2.26, 15.905], [-6.435, 2.082, 15.954], [-4.011, -3.498, 16.187], [-2.446, 0.864, 16.205], [-6.401, -4.012, 16.823], [-4.872, 0.334, 16.811], [-3.579, -4.783, 18.173], [-2.031, -0.43, 18.171], [-2.95, -7.381, 18.014], [-1.431, -3.046, 18.016], [-6.892, -1.279, 18.008], [-5.351, 3.079, 18.015], [-4.353, -2.085, 18.116], [-5.887, -6.429, 18.113], [-6.471, -4.002, 19.364], [-4.927, 0.352, 19.365], [-8.057, -2.199, 20.06], [-6.519, 2.156, 20.05], [-4.065, -3.444, 20.134], [-2.518, 0.909, 20.128], [-3.118, -8.586, 20.544], [-1.579, -4.232, 20.544], [-4.33, -5.789, 20.564], [-2.792, -1.437, 20.562], [-5.72, -1.798, 20.853], [-4.177, 2.55, 20.853], [-6.492, -3.978, 22.243], [-4.955, 0.381, 22.244], [-2.025, 0.742, 22.54], [-3.563, -3.609, 22.542], [-2.349, -6.406, 22.563], [-0.809, -2.053, 22.557], [-4.835, -5.619, 22.972], [-3.301, -1.263, 22.967], [-8.83, -4.373, 23.053], [-7.29, -0.018, 23.048], [-4.162, 2.529, 23.74], [-5.706, -1.824, 23.74], [-4.346, -6.961, 24.931], [-2.812, -2.606, 24.93], [-0.665, -0.868, 25.086], [-2.184, -5.205, 25.091], [-7.663, -3.452, 25.088], [-6.123, 0.9, 25.095], [-5.122, -4.254, 24.988], [-3.585, 0.091, 24.987], [-4.104, 2.513, 26.292], [-5.632, -1.832, 26.276]]}, "structure_relaxed_in_r2scan": {"lattice_angstrom": [[-6.157, 4.354, 0.0], [-3.079, -8.707, 0.0], [0.727, -2.151, 41.619]], "species": ["P", "P", "P", "P", "Mo", "Mo", "Mo", "Mo", "Mo", "Mo", "Mo", "Mo", "Mo", "Mo", "P", "P", "P", "P", "Mo", "Mo", "C", "C", "C", "C", "Si", "Si", "C", "Si", "Si", "Si", "Si", "Si", "C", "Si", "Si", "C", "C", "Si", "C", "C", "C", "C", "C", "C", "Si", "Si", "C", "Si", "Si", "Si", "Si", "C", "Si", "C", "Si", "C", "Si", "C", "Si", "C", "Si", "C", "Si", "C", "Si", "C", "Si", "C", "Si", "C", "Si", "C", "Si", "C", "Si", "C", "Si", "C", "Si", "C", "Si", "C", "Si", "C", "Si", "C", "Si", "C", "Si", "C", "Si", "C", "Si", "C", "Si", "C", "Si", "C", "Si", "C", "Si", "C", "Si", "C", "Si", "C", "Si", "C", "Si", "C", "Si", "C", "Si", "C", "Si", "C", "Si", "C", "Si", "C", "Si", "C", "Si", "C", "Si", "C", "Si", "C", "Si", "C", "Si", "Si", "C", "Si", "Si", "C", "Si", "C", "C", "C", "C", "Si", "Si", "Si", "C", "Si", "C", "C", "C", "Si", "C", "C", "Si", "C", "C", "Si", "Si", "Si", "Si", "C", "Si", "C", "Si", "Si", "Si", "C", "Si", "C", "C", "C", "Mo", "Mo", "P", "P", "P", "P", "Mo", "Mo", "Mo", "Mo", "Mo", "Mo", "Mo", "Mo", "Mo", "Mo", "P", "P", "P", "P", "Mo", "Mo", "Mo", "Mo", "Mo", "Mo", "Mo", "Mo", "Mo", "Mo", "Mo", "Mo", "P", "P", "P", "P", "Mo", "Mo", "Mo", "Mo", "Mo", "Mo", "Mo", "Mo", "Mo", "Mo", "Mo", "Mo", "P", "P", "P", "P", "Mo", "Mo", "Mo", "Mo", "Mo", "Mo", "Mo", "Mo", "Mo", "Mo", "Mo", "Mo"], "cartesian_positions_angstrom": [[-5.491, -3.566, -14.673], [-3.986, 0.794, -14.637], [-3.29, -6.718, -14.365], [-1.77, -2.341, -14.381], [-5.714, -5.927, -14.174], [-4.126, -1.565, -14.18], [-3.142, -4.341, -13.934], [-1.623, 0.024, -13.834], [-5.507, 2.559, -13.778], [-6.963, -1.804, -13.793], [-8.344, -3.533, -12.312], [-7.045, 0.732, -12.219], [-5.172, -3.594, -12.212], [-3.872, 0.857, -12.202], [-6.805, -5.448, -12.088], [-5.371, -1.088, -12.126], [-2.394, -5.458, -11.91], [-0.734, -1.143, -11.849], [-4.46, -6.571, -11.827], [-3.077, -1.991, -11.57], [-4.52, -3.274, -10.044], [-7.744, -3.324, -10.024], [-1.612, -3.262, -10.001], [-4.582, 1.051, -9.974], [-6.143, 0.122, -9.934], [-6.174, -4.246, -9.931], [-4.67, -7.578, -9.917], [-3.164, -8.635, -9.936], [-3.061, -4.396, -9.912], [-3.06, -0.004, -9.895], [-7.726, -2.198, -8.524], [-4.605, 2.193, -8.528], [-6.181, -1.11, -8.52], [-4.614, -2.172, -8.5], [-1.546, -2.172, -8.474], [-6.169, 3.252, -8.473], [-6.147, -5.415, -8.474], [-4.636, -6.516, -8.432], [-3.088, -5.474, -8.418], [-3.082, -1.115, -8.381], [-4.622, 1.102, -6.95], [-7.702, -3.263, -6.945], [-4.625, -3.26, -6.942], [-1.538, -3.273, -6.934], [-6.157, 0.001, -6.945], [-3.085, -8.706, -6.929], [-4.628, -7.618, -6.905], [-6.164, -4.338, -6.923], [-3.081, -4.348, -6.915], [-3.089, 0.007, -6.893], [-4.619, -2.177, -5.392], [-6.162, -5.441, -5.392], [-4.624, 2.176, -5.397], [-6.157, -1.089, -5.401], [-1.54, -2.178, -5.39], [-3.081, -5.439, -5.382], [-4.62, -6.528, -5.379], [-3.082, -1.092, -5.37], [-7.7, -2.176, -5.398], [-6.16, 3.266, -5.39], [-3.079, 0.0, -3.848], [-4.618, -3.265, -3.848], [-6.157, -4.354, -3.848], [-4.618, 1.088, -3.848], [0.0, 0.0, -3.848], [-1.539, -3.265, -3.848], [-3.079, -4.354, -3.848], [-1.539, 1.088, -3.848], [-6.157, 0.0, -3.848], [-7.696, -3.265, -3.848], [-4.618, -6.531, -2.309], [-3.079, -1.088, -2.309], [-4.618, -2.177, -2.309], [-6.157, -5.442, -2.309], [-7.696, -2.177, -2.309], [-6.157, 3.265, -2.309], [-1.539, -2.177, -2.309], [-3.079, -5.442, -2.309], [-4.618, 2.177, -2.309], [-6.157, -1.088, -2.309], [-3.079, -4.354, -0.77], [-1.539, 1.088, -0.77], [-3.079, 0.0, -0.77], [-4.618, -3.265, -0.77], [-6.157, 0.0, -0.77], [-7.696, -3.265, -0.77], [0.0, 0.0, -0.77], [-1.539, -3.265, -0.77], [-6.157, -4.354, -0.77], [-4.618, 1.088, -0.77], [-1.539, -2.177, 0.77], [-3.079, -5.442, 0.77], [-4.618, -6.531, 0.77], [-3.079, -1.088, 0.77], [-4.618, 2.177, 0.77], [-6.157, -1.088, 0.77], [-7.696, -2.177, 0.77], [-6.157, 3.265, 0.77], [-4.618, -2.177, 0.77], [-6.157, -5.442, 0.77], [0.0, 0.0, 2.309], [-1.539, -3.265, 2.309], [-3.079, -4.354, 2.309], [-1.539, 1.088, 2.309], [-6.157, -4.354, 2.309], [-4.618, 1.088, 2.309], [-6.157, 0.0, 2.309], [-7.696, -3.265, 2.309], [-3.079, 0.0, 2.309], [-4.618, -3.265, 2.309], [-7.696, -2.177, 3.848], [-6.157, 3.265, 3.848], [-1.539, -2.177, 3.848], [-3.079, -5.442, 3.848], [-4.618, -2.177, 3.848], [-6.157, -5.442, 3.848], [-4.618, 2.177, 3.848], [-6.157, -1.088, 3.848], [-4.618, -6.531, 3.848], [-3.079, -1.088, 3.848], [-6.161, 0.002, 5.389], [-7.698, -3.266, 5.389], [-0.003, 0.002, 5.384], [-1.544, -3.264, 5.381], [-3.084, 0.002, 5.389], [-4.621, -3.263, 5.392], [-6.159, -4.354, 5.394], [-4.622, 1.093, 5.394], [-3.083, -4.353, 5.38], [-1.544, 1.089, 5.391], [-1.547, -2.173, 6.915], [-7.702, -2.177, 6.93], [-3.086, -5.443, 6.906], [-4.622, -6.529, 6.934], [-4.628, -2.175, 6.938], [-6.165, 3.27, 6.92], [-4.626, 2.181, 6.941], [-3.088, -1.085, 6.931], [-6.165, -1.086, 6.93], [-6.161, -5.441, 6.943], [-1.556, -3.262, 8.442], [-3.094, -4.345, 8.43], [-3.087, -8.701, 8.453], [-3.092, 0.017, 8.462], [-7.701, -3.272, 8.473], [-6.17, 0.004, 8.468], [-4.627, -3.25, 8.49], [-4.631, -7.613, 8.482], [-4.63, 1.092, 8.486], [-6.162, -4.351, 8.486], [-3.089, -5.467, 9.919], [-6.174, 3.236, 9.957], [-1.565, -2.16, 9.969], [-6.176, -1.099, 10.011], [-3.076, -1.058, 10.012], [-7.71, -2.169, 10.012], [-4.621, -6.524, 10.04], [-4.612, -2.158, 10.066], [-4.654, 2.157, 10.063], [-6.188, -5.462, 10.061], [-3.069, -4.355, 11.433], [-1.601, -3.221, 11.454], [-9.224, -4.393, 11.45], [-6.252, 0.077, 11.472], [-3.104, 0.109, 11.47], [-4.591, -3.3, 11.512], [-6.15, -4.23, 11.475], [-7.775, -3.26, 11.538], [-4.675, 1.034, 11.564], [-4.527, -7.625, 11.586], [-3.093, -6.339, 13.11], [-1.402, -2.21, 13.362], [-6.91, -1.132, 13.384], [-5.494, 3.256, 13.449], [-5.395, -5.433, 13.657], [-3.746, -1.085, 13.622], [-3.894, -3.489, 13.736], [-2.119, 0.775, 13.751], [-7.069, -3.61, 13.762], [-5.285, 0.83, 13.85], [-3.908, 2.563, 15.331], [-5.528, -1.785, 15.31], [-1.647, -4.316, 15.365], [-3.168, -8.684, 15.469], [-4.152, -5.906, 15.718], [-2.66, -1.562, 15.708], [-7.952, -2.326, 15.91], [-6.392, 2.002, 15.898], [-4.012, -3.548, 16.172], [-2.433, 0.8, 16.213], [-6.38, -4.024, 16.848], [-4.856, 0.305, 16.816], [-3.539, -4.806, 18.194], [-1.994, -0.484, 18.197], [-2.92, -7.426, 18.031], [-1.39, -3.097, 18.013], [-6.876, -1.312, 18.03], [-5.347, 3.021, 18.026], [-4.284, -2.13, 18.14], [-5.812, -6.48, 18.132], [-6.49, -4.013, 19.386], [-4.928, 0.352, 19.416], [-8.057, -2.199, 20.084], [-6.517, 2.152, 20.074], [-4.057, -3.463, 20.161], [-2.506, 0.881, 20.148], [-3.092, -8.598, 20.556], [-1.542, -4.236, 20.563], [-4.321, -5.812, 20.577], [-2.79, -1.457, 20.589], [-5.709, -1.793, 20.879], [-4.145, 2.562, 20.878], [-6.466, -3.961, 22.276], [-4.933, 0.381, 22.27], [-2.022, 0.727, 22.562], [-3.554, -3.637, 22.58], [-2.321, -6.419, 22.597], [-0.778, -2.055, 22.589], [-4.823, -5.644, 23.002], [-3.284, -1.287, 22.998], [-8.834, -4.376, 23.08], [-7.284, -0.018, 23.064], [-4.165, 2.532, 23.738], [-5.718, -1.828, 23.763], [-4.311, -7.0, 24.96], [-2.785, -2.624, 24.969], [-0.636, -0.911, 25.136], [-2.159, -5.239, 25.114], [-7.665, -3.501, 25.127], [-6.117, 0.872, 25.12], [-5.054, -4.295, 25.021], [-3.528, 0.059, 25.008], [-4.106, 2.495, 26.337], [-5.627, -1.836, 26.308]]}}, {"contact_face": "(110)", "contact_strains_percent": [5.1, -4.5], "area_angstrom2": 67.0, "formula": "C70Mo48P16Si70", "electron_barrier_eV": 0.62, "hole_barrier_eV": 1.6, "interface_energy_J_per_m2": 2.51, "k_mesh": [4, 4, 1], "largest_force_eV_per_angstrom": 0.066, "relaxation_settled": true, "thickest_mixed_layer_angstrom": 0.0, "contact_atoms": 64, "contact_atoms_over_3.6_angstrom_from_the_semiconductors": 40, "structure_from_the_learned_potential": {"lattice_angstrom": [[-6.157, 4.354, 0.0], [-3.079, -8.707, 0.0], [-2.311, -0.003, 35.895]], "species": ["Mo", "Mo", "Mo", "Mo", "Mo", "Mo", "Mo", "Mo", "Mo", "Mo", "P", "P", "P", "P", "Mo", "Mo", "Mo", "Mo", "Mo", "Mo", "C", "Si", "C", "C", "Si", "C", "Si", "Si", "C", "Si", "Si", "Si", "Si", "C", "C", "Si", "C", "C", "C", "Si", "C", "Si", "C", "Si", "C", "Si", "C", "Si", "Si", "C", "C", "C", "Si", "C", "C", "Si", "C", "Si", "Si", "Si", "Si", "C", "Si", "C", "Si", "C", "Si", "C", "Si", "C", "Si", "C", "Si", "C", "Si", "C", "Si", "C", "Si", "C", "Si", "C", "Si", "C", "Si", "C", "Si", "C", "Si", "C", "Si", "C", "Si", "C", "Si", "C", "Si", "C", "Si", "C", "Si", "C", "Si", "C", "Si", "C", "Si", "C", "Si", "C", "Si", "C", "Si", "C", "Si", "C", "Si", "C", "Si", "C", "Si", "C", "Si", "C", "Si", "C", "Si", "C", "Si", "C", "Si", "C", "Si", "C", "Si", "C", "Si", "C", "Si", "C", "Si", "C", "C", "C", "Si", "C", "Si", "C", "Si", "Si", "Si", "C", "Si", "Si", "C", "Si", "C", "C", "Si", "C", "Mo", "Mo", "Mo", "Mo", "Mo", "Mo", "P", "P", "P", "P", "Mo", "Mo", "Mo", "Mo", "Mo", "Mo", "Mo", "Mo", "Mo", "Mo", "Mo", "Mo", "P", "P", "P", "P", "Mo", "Mo", "Mo", "Mo", "Mo", "Mo", "Mo", "Mo", "Mo", "Mo", "Mo", "Mo", "P", "P", "P", "P", "Mo", "Mo"], "cartesian_positions_angstrom": [[-1.152, -3.062, -16.073], [-2.715, -7.412, -16.061], [-5.963, -3.954, -16.014], [-4.42, 0.412, -16.006], [-3.357, -4.734, -16.011], [-6.659, -1.314, -16.012], [-1.838, -0.392, -16.003], [-5.078, 3.07, -15.979], [-5.426, -6.362, -14.694], [-3.874, -2.029, -14.637], [-6.254, -2.639, -13.987], [-3.84, -8.11, -13.952], [-2.246, -3.72, -13.943], [-4.635, 1.742, -13.903], [-0.812, -1.739, -13.735], [-2.539, -6.077, -13.73], [-6.058, -0.238, -13.595], [-7.582, -4.548, -13.329], [-3.079, -0.004, -13.275], [-4.589, -4.346, -13.163], [-6.159, -5.334, -11.595], [-4.715, -6.572, -11.589], [-6.052, 3.223, -11.585], [-3.186, -5.511, -11.577], [-4.605, -2.171, -11.541], [-6.13, -1.104, -11.528], [-4.535, 2.167, -11.509], [-7.665, -2.137, -11.488], [-3.09, -1.093, -11.443], [-1.55, -2.096, -11.447], [-9.231, -4.359, -10.072], [-3.095, -4.378, -10.063], [-6.136, -0.011, -10.039], [-1.56, 1.063, -10.032], [-1.536, -3.299, -10.029], [-6.156, -4.327, -10.014], [-7.711, -3.262, -9.995], [-4.596, 1.078, -9.986], [-4.609, -3.276, -9.988], [-3.085, -0.02, -9.967], [-6.164, 3.269, -8.5], [-4.616, -6.525, -8.486], [-3.077, -5.439, -8.49], [-1.541, -2.186, -8.467], [-6.157, -5.435, -8.477], [-4.618, 2.189, -8.463], [-6.152, -1.085, -8.472], [-7.697, -2.167, -8.459], [-4.615, -2.178, -8.457], [-3.075, -1.101, -8.435], [-4.618, -7.614, -6.941], [-1.537, -3.271, -6.933], [-3.082, -8.705, -6.944], [-4.617, 1.092, -6.929], [-7.697, -3.266, -6.93], [-3.08, -4.355, -6.937], [-4.618, -3.269, -6.923], [-6.153, -0.001, -6.93], [-6.156, -4.353, -6.928], [-3.076, 0.002, -6.917], [-4.617, -2.177, -5.385], [-6.158, -5.442, -5.39], [-4.62, 2.179, -5.388], [-6.156, -1.089, -5.389], [-1.539, -2.178, -5.39], [-3.078, -5.442, -5.393], [-4.617, -6.529, -5.392], [-3.077, -1.088, -5.383], [-7.696, -2.177, -5.388], [-6.159, 3.268, -5.397], [-3.079, 0.0, -3.848], [-4.618, -3.265, -3.848], [-6.157, -4.354, -3.848], [-4.618, 1.088, -3.848], [0.0, 0.0, -3.848], [-1.539, -3.265, -3.848], [-3.079, -4.354, -3.848], [-1.539, 1.088, -3.848], [-6.157, 0.0, -3.848], [-7.696, -3.265, -3.848], [-4.618, -6.531, -2.309], [-3.079, -1.088, -2.309], [-4.618, -2.177, -2.309], [-6.157, -5.442, -2.309], [-7.696, -2.177, -2.309], [-6.157, 3.265, -2.309], [-1.539, -2.177, -2.309], [-3.079, -5.442, -2.309], [-4.618, 2.177, -2.309], [-6.157, -1.088, -2.309], [-3.079, -4.354, -0.77], [-1.539, 1.088, -0.77], [-3.079, 0.0, -0.77], [-4.618, -3.265, -0.77], [-6.157, 0.0, -0.77], [-7.696, -3.265, -0.77], [0.0, 0.0, -0.77], [-1.539, -3.265, -0.77], [-6.157, -4.354, -0.77], [-4.618, 1.088, -0.77], [-1.539, -2.177, 0.77], [-3.079, -5.442, 0.77], [-4.618, -6.531, 0.77], [-3.079, -1.088, 0.77], [-4.618, 2.177, 0.77], [-6.157, -1.088, 0.77], [-7.696, -2.177, 0.77], [-6.157, 3.265, 0.77], [-4.618, -2.177, 0.77], [-6.157, -5.442, 0.77], [0.0, 0.0, 2.309], [-1.539, -3.265, 2.309], [-3.079, -4.354, 2.309], [-1.539, 1.088, 2.309], [-6.157, -4.354, 2.309], [-4.618, 1.088, 2.309], [-6.157, 0.0, 2.309], [-7.696, -3.265, 2.309], [-3.079, 0.0, 2.309], [-4.618, -3.265, 2.309], [-7.696, -2.177, 3.848], [-6.157, 3.265, 3.848], [-1.539, -2.177, 3.848], [-3.079, -5.442, 3.848], [-4.618, -2.177, 3.848], [-6.157, -5.442, 3.848], [-4.618, 2.177, 3.848], [-6.157, -1.088, 3.848], [-4.618, -6.531, 3.848], [-3.079, -1.088, 3.848], [-6.155, -0.001, 5.379], [-7.698, -3.261, 5.393], [-0.002, 0.01, 5.382], [-1.536, -3.261, 5.391], [-3.08, -0.01, 5.386], [-4.618, -3.262, 5.403], [-6.156, -4.352, 5.399], [-4.614, 1.075, 5.36], [-3.08, -4.344, 5.377], [-1.547, 1.093, 5.413], [-4.624, 2.156, 6.89], [-6.15, -1.102, 6.905], [-3.093, -5.44, 6.911], [-6.136, 3.252, 6.906], [-7.696, -2.153, 6.932], [-3.075, -1.124, 6.945], [-1.519, -2.19, 6.959], [-6.176, -5.471, 6.949], [-4.635, -2.202, 6.979], [-4.612, -6.536, 6.988], [-3.086, 0.081, 8.362], [-4.63, 1.078, 8.364], [-3.049, -4.316, 8.405], [-9.154, -4.359, 8.424], [-1.511, -3.287, 8.446], [-6.144, -0.002, 8.459], [-4.725, -3.334, 8.494], [-4.513, -7.66, 8.503], [-6.253, -4.396, 8.505], [-7.698, -3.16, 8.512], [-6.13, -2.17, 10.084], [-4.62, 2.163, 10.194], [-2.967, -6.729, 10.253], [-1.443, -2.423, 10.512], [-4.084, -3.909, 10.645], [-2.353, 0.431, 10.655], [-6.174, 3.911, 10.813], [-3.787, -1.554, 10.87], [-5.386, -5.938, 10.872], [-7.791, -0.467, 10.91], [-5.412, 0.143, 11.559], [-6.969, -4.192, 11.617], [-3.542, -7.822, 12.89], [-2.044, -3.493, 12.928], [-3.382, 1.781, 12.929], [-4.902, -2.566, 12.938], [-5.964, 2.588, 12.927], [-7.505, -1.783, 12.937], [-4.256, -5.241, 12.976], [-2.694, -0.888, 12.992], [-5.412, 0.173, 14.177], [-6.948, -4.2, 14.189], [-3.847, -1.629, 14.987], [-5.38, -5.988, 14.982], [-7.799, -0.408, 14.969], [-6.282, 3.953, 14.949], [-2.564, 0.376, 15.4], [-4.102, -3.982, 15.396], [-1.36, -2.424, 15.413], [-2.901, -6.78, 15.405], [-6.174, -2.057, 15.721], [-4.643, 2.298, 15.703], [-5.408, 0.124, 17.097], [-6.946, -4.238, 17.097], [-0.59, -0.25, 17.409], [-2.132, -4.604, 17.403], [-3.331, -1.804, 17.419], [-4.871, -6.158, 17.424], [-7.043, 1.774, 17.866], [-8.565, -2.586, 17.842], [-3.076, 0.544, 17.831], [-4.62, -3.803, 17.826], [-4.639, 2.33, 18.626], [-6.182, -2.004, 18.641]]}, "structure_relaxed_in_r2scan": {"lattice_angstrom": [[-6.157, 4.354, 0.0], [-3.079, -8.707, 0.0], [-2.29, -0.014, 35.906]], "species": ["Mo", "Mo", "Mo", "Mo", "Mo", "Mo", "Mo", "Mo", "Mo", "Mo", "P", "P", "P", "P", "Mo", "Mo", "Mo", "Mo", "Mo", "Mo", "C", "Si", "C", "C", "Si", "C", "Si", "Si", "C", "Si", "Si", "Si", "Si", "C", "C", "Si", "C", "C", "C", "Si", "C", "Si", "C", "Si", "C", "Si", "C", "Si", "Si", "C", "C", "C", "Si", "C", "C", "Si", "C", "Si", "Si", "Si", "Si", "C", "Si", "C", "Si", "C", "Si", "C", "Si", "C", "Si", "C", "Si", "C", "Si", "C", "Si", "C", "Si", "C", "Si", "C", "Si", "C", "Si", "C", "Si", "C", "Si", "C", "Si", "C", "Si", "C", "Si", "C", "Si", "C", "Si", "C", "Si", "C", "Si", "C", "Si", "C", "Si", "C", "Si", "C", "Si", "C", "Si", "C", "Si", "C", "Si", "C", "Si", "C", "Si", "C", "Si", "C", "Si", "C", "Si", "C", "Si", "C", "Si", "C", "Si", "C", "Si", "C", "Si", "C", "Si", "C", "Si", "C", "C", "C", "Si", "C", "Si", "C", "Si", "Si", "Si", "C", "Si", "Si", "C", "Si", "C", "C", "Si", "C", "Mo", "Mo", "Mo", "Mo", "Mo", "Mo", "P", "P", "P", "P", "Mo", "Mo", "Mo", "Mo", "Mo", "Mo", "Mo", "Mo", "Mo", "Mo", "Mo", "Mo", "P", "P", "P", "P", "Mo", "Mo", "Mo", "Mo", "Mo", "Mo", "Mo", "Mo", "Mo", "Mo", "Mo", "Mo", "P", "P", "P", "P", "Mo", "Mo"], "cartesian_positions_angstrom": [[-1.167, -3.037, -16.077], [-2.719, -7.402, -16.039], [-6.005, -3.916, -16.046], [-4.447, 0.458, -16.056], [-3.39, -4.692, -16.022], [-6.704, -1.26, -15.993], [-1.855, -0.354, -16.031], [-5.154, 3.069, -15.954], [-5.455, -6.383, -14.733], [-3.933, -2.079, -14.637], [-6.279, -2.609, -13.986], [-3.866, -8.082, -13.904], [-2.217, -3.695, -13.931], [-4.639, 1.747, -13.859], [-0.807, -1.701, -13.743], [-2.555, -6.07, -13.747], [-6.042, -0.222, -13.591], [-7.548, -4.549, -13.342], [-3.083, -0.047, -13.322], [-4.576, -4.356, -13.185], [-6.144, -5.334, -11.62], [-4.712, -6.577, -11.563], [-6.043, 3.223, -11.586], [-3.202, -5.497, -11.589], [-4.618, -2.196, -11.547], [-6.138, -1.098, -11.527], [-4.524, 2.171, -11.49], [-7.665, -2.138, -11.497], [-3.095, -1.109, -11.453], [-1.542, -2.081, -11.44], [-9.23, -4.361, -10.064], [-3.093, -4.371, -10.055], [-6.132, -0.007, -10.035], [-1.555, 1.055, -10.022], [-1.528, -3.295, -10.031], [-6.147, -4.326, -10.014], [-7.709, -3.266, -9.998], [-4.588, 1.076, -9.985], [-4.609, -3.278, -9.966], [-3.085, -0.028, -9.972], [-6.159, 3.264, -8.495], [-4.613, -6.528, -8.483], [-3.074, -5.444, -8.488], [-1.538, -2.187, -8.468], [-6.156, -5.441, -8.48], [-4.615, 2.184, -8.463], [-6.148, -1.086, -8.47], [-7.692, -2.169, -8.461], [-4.612, -2.182, -8.449], [-3.072, -1.103, -8.436], [-4.616, -7.616, -6.937], [-1.535, -3.273, -6.931], [-3.078, -8.708, -6.944], [-4.616, 1.09, -6.926], [-7.693, -3.268, -6.93], [-3.078, -4.356, -6.937], [-4.616, -3.27, -6.914], [-6.152, -0.004, -6.93], [-6.153, -4.356, -6.93], [-3.075, -0.001, -6.919], [-4.616, -2.179, -5.384], [-6.156, -5.444, -5.389], [-4.617, 2.178, -5.388], [-6.155, -1.09, -5.387], [-1.539, -2.178, -5.39], [-3.076, -5.443, -5.393], [-4.615, -6.53, -5.391], [-3.078, -1.088, -5.382], [-7.695, -2.179, -5.389], [-6.158, 3.266, -5.396], [-3.079, 0.0, -3.848], [-4.618, -3.265, -3.848], [-6.157, -4.354, -3.848], [-4.618, 1.088, -3.848], [0.0, 0.0, -3.848], [-1.539, -3.265, -3.848], [-3.079, -4.354, -3.848], [-1.539, 1.088, -3.848], [-6.157, 0.0, -3.848], [-7.696, -3.265, -3.848], [-4.618, -6.531, -2.309], [-3.079, -1.088, -2.309], [-4.618, -2.177, -2.309], [-6.157, -5.442, -2.309], [-7.696, -2.177, -2.309], [-6.157, 3.265, -2.309], [-1.539, -2.177, -2.309], [-3.079, -5.442, -2.309], [-4.618, 2.177, -2.309], [-6.157, -1.088, -2.309], [-3.079, -4.354, -0.77], [-1.539, 1.088, -0.77], [-3.079, 0.0, -0.77], [-4.618, -3.265, -0.77], [-6.157, 0.0, -0.77], [-7.696, -3.265, -0.77], [0.0, 0.0, -0.77], [-1.539, -3.265, -0.77], [-6.157, -4.354, -0.77], [-4.618, 1.088, -0.77], [-1.539, -2.177, 0.77], [-3.079, -5.442, 0.77], [-4.618, -6.531, 0.77], [-3.079, -1.088, 0.77], [-4.618, 2.177, 0.77], [-6.157, -1.088, 0.77], [-7.696, -2.177, 0.77], [-6.157, 3.265, 0.77], [-4.618, -2.177, 0.77], [-6.157, -5.442, 0.77], [0.0, 0.0, 2.309], [-1.539, -3.265, 2.309], [-3.079, -4.354, 2.309], [-1.539, 1.088, 2.309], [-6.157, -4.354, 2.309], [-4.618, 1.088, 2.309], [-6.157, 0.0, 2.309], [-7.696, -3.265, 2.309], [-3.079, 0.0, 2.309], [-4.618, -3.265, 2.309], [-7.696, -2.177, 3.848], [-6.157, 3.265, 3.848], [-1.539, -2.177, 3.848], [-3.079, -5.442, 3.848], [-4.618, -2.177, 3.848], [-6.157, -5.442, 3.848], [-4.618, 2.177, 3.848], [-6.157, -1.088, 3.848], [-4.618, -6.531, 3.848], [-3.079, -1.088, 3.848], [-6.153, 0.001, 5.375], [-7.696, -3.264, 5.397], [0.001, 0.01, 5.382], [-1.532, -3.258, 5.39], [-3.078, -0.006, 5.387], [-4.614, -3.264, 5.403], [-6.152, -4.351, 5.397], [-4.613, 1.078, 5.363], [-3.076, -4.343, 5.379], [-1.543, 1.091, 5.409], [-4.625, 2.152, 6.898], [-6.148, -1.099, 6.888], [-3.091, -5.441, 6.914], [-6.128, 3.255, 6.906], [-7.686, -2.147, 6.93], [-3.067, -1.114, 6.949], [-1.516, -2.182, 6.955], [-6.173, -5.473, 6.94], [-4.631, -2.192, 6.97], [-4.613, -6.536, 6.979], [-3.08, 0.097, 8.36], [-4.633, 1.068, 8.378], [-3.045, -4.316, 8.415], [-9.144, -4.355, 8.408], [-1.519, -3.274, 8.445], [-6.157, -0.017, 8.466], [-4.737, -3.318, 8.503], [-4.504, -7.657, 8.503], [-6.247, -4.395, 8.479], [-7.682, -3.156, 8.536], [-6.116, -2.18, 10.099], [-4.612, 2.123, 10.254], [-2.924, -6.727, 10.256], [-1.428, -2.402, 10.511], [-4.099, -3.896, 10.66], [-2.345, 0.472, 10.664], [-6.173, 3.918, 10.771], [-3.755, -1.524, 10.854], [-5.396, -5.911, 10.833], [-7.817, -0.433, 10.902], [-5.471, 0.092, 11.558], [-6.984, -4.209, 11.646], [-3.611, -7.824, 12.87], [-2.078, -3.441, 12.913], [-3.383, 1.817, 12.962], [-4.925, -2.525, 12.942], [-5.976, 2.635, 12.969], [-7.551, -1.751, 12.954], [-4.251, -5.233, 12.962], [-2.705, -0.865, 12.999], [-5.448, 0.182, 14.164], [-6.983, -4.178, 14.189], [-3.892, -1.613, 15.008], [-5.393, -5.967, 15.002], [-7.825, -0.395, 14.966], [-6.301, 3.981, 14.978], [-2.593, 0.384, 15.388], [-4.114, -3.976, 15.392], [-1.374, -2.419, 15.404], [-2.91, -6.77, 15.397], [-6.202, -2.076, 15.748], [-4.67, 2.27, 15.714], [-5.422, 0.102, 17.095], [-6.956, -4.276, 17.086], [-0.593, -0.241, 17.431], [-2.139, -4.598, 17.414], [-3.352, -1.796, 17.433], [-4.878, -6.157, 17.445], [-7.064, 1.797, 17.846], [-8.576, -2.575, 17.849], [-3.07, 0.551, 17.84], [-4.647, -3.79, 17.816], [-4.676, 2.338, 18.635], [-6.207, -1.993, 18.656]]}}], "notes_on_the_results": {"notes": ["the search could add or remove atoms at the chemical potentials given, as if from a reservoir, and the interface energy includes what that gained; had the two crystals been their only source, with pure elements left over, the same cells would give 2.66 J/m², or less if those elements reacted in turn"]}, "run_times": ["structure search with the learned potential PET-MAD, 2 runs (204 to 234 atoms): 1,087 to 1,158 s each on 16 vCPUs (AMD EPYC).", "r²SCAN relaxation in our DFT code, 2 runs (204 to 234 atoms): 208 to 418 s each on 16 vCPUs (Intel Xeon).", "r²SCAN single point in our DFT code (234 atoms): 1,650 s on 16 vCPUs (AMD EPYC).", "r²SCAN single point in our DFT code (204 atoms): 227 s on 16 vCPUs (AMD EPYC)."]}